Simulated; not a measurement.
{"formula": "La3NS3", "space_group": "Pnma", "property": "orbital make-up of the electronic states", "method": {"name": "r²SCAN, with Löwdin's projections of the states", "program": "our DFT code", "known_error": "In our tests on 61 crystals, our DFT code and VASP agreed within 0.05 eV on a centre and 1 point on a share nine times in ten, but another choice of orbitals often changes a share by 10 to 60% of itself, and typically moves a centre by 0.1 eV, or by 0.3 for an early metal's d and 0.7 for a metal's p."}, "notes": ["Our DFT code projects the states on free atoms' orbitals, made orthogonal by Löwdin's method, and our own script averages over energy, so counts and shares are approximate.", "A shell's centre is the mean energy of the middle 80% of its filled states, over all its element's atoms, and its marks are the means around their 10% and 90% points. Its count includes its share of the bonds, so a formally empty shell has one too.", "What a shell has below the lowest energy that is counted, as in the 2s bands of N, O and F, is left out, so its count can be short.", "Energies are from the valence-band top, and states are counted down to −12 eV. A shell may have gaps between its marks, so its centre is a mean and needn't be a level. Weight in a distant band can pull a mark far out, and the centre too.", "The shares of the highest filled and the lowest empty state are means over any states that are degenerate with them. Those within 0.3 eV can differ, since a flatter band nearby can outweigh that state.", "The rest of the states lies in shells that aren't named, such as most elements' outer s, or in no orbital, as between the atoms. Most metals' empty p shells aren't projected on, so their neighbours' counts and shares take in part of that weight.", "The d shell of La is wide enough to take in part of the neighbours' states, so its weight in the filled states can be too high.", "The f shell of La is empty in the free atom, so its count is mixed in from other states, and its weight in the filled states depends much on the projection.", "r²SCAN puts the empty f levels of La too low, so their share of the lowest empty states can be too high.", "The remaining notes are on the crystal's structure and ground state.", "The gap in r²SCAN is typically 20 to 30% too narrow, by our tests."], "structure": {"cell": {"a": 12.317, "b": 4.165, "c": 13.268}, "sites": [["La", "4c", 0.0364, 0.25, 0.1522], ["La", "4c", 0.0913, 0.25, 0.626], ["La", "4c", 0.226, 0.25, 0.8693], ["N", "4c", 0.0525, 0.25, 0.7978], ["S", "4c", 0.0751, 0.25, 0.3925], ["S", "4c", 0.2681, 0.25, 0.203], ["S", "4c", 0.3579, 0.25, 0.5003]], "relaxed_in": "r²SCAN", "starting_structure": "a calculated one from the Materials Project"}, "values": {"filled_shells": {"La 5d": {"electrons_per_atom": 1.7, "centre_eV": -2.69, "lower_mark_eV": -10.4, "upper_mark_eV": -0.7}, "La 4f": {"electrons_per_atom": 0.2, "centre_eV": -1.07, "lower_mark_eV": -4.8, "upper_mark_eV": -0.2}, "N 2p": {"electrons_per_atom": 3.9, "centre_eV": -0.81, "lower_mark_eV": -2.1, "upper_mark_eV": -0.2}, "S 3p": {"electrons_per_atom": 4.7, "centre_eV": -1.89, "lower_mark_eV": -2.9, "upper_mark_eV": -0.7}}, "shares_within_0.3_eV_of_the_valence_band_top_percent": {"N 2p": 47, "S 3p": 32, "La 5d": 10, "La 4f": 7, "the rest": 4}, "shares_within_0.3_eV_of_the_conduction_band_bottom_percent": {"La 5d": 77, "La 4f": 8, "S 3p": 7, "N 2p": 1, "the rest": 7}, "shares_of_the_highest_filled_state_percent": {"N 2p": 50, "S 3p": 30, "La 5d": 10, "La 4f": 7, "the rest": 5}, "shares_of_the_lowest_empty_state_percent": {"La 5d": 79, "S 3p": 6, "La 4f": 6, "N 2p": 1, "the rest": 7}}, "ground_state": {"method": "r²SCAN", "program": "our DFT code", "energy_above_hull_meV_per_atom": 0, "magnetic_order": "none"}, "run_times": {"this_property": ["Our DFT code, r²SCAN single point with density of states (28 atoms, 54 k-points, 325-point k-mesh for the density of states): 58 s on 16 vCPUs (AMD EPYC)."]}}